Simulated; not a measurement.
{"formula": "V3AuC2", "space_group": "P6_3/mmc", "property": "plasma frequency and Fermi velocity", "method": {"name": "r²SCAN", "program": "The DFT code and BoltzTraP2 26.3.1", "known_error": "In our tests on 28 metals, its plasma frequencies missed the measured ones by 13% in the median and were mostly too high, most of all in the magnets Fe and FeSn, at 1.7 and 2.6 times the measured."}, "notes": ["BoltzTraP2 interpolated the bands from 384 irreducible k-points. The sums over the Fermi surface are at 300 K, without spin–orbit coupling. The plasma frequency is Drude's, unscreened. All electrons are taken to have one mean free path λ, which isn't calculated. Correlations that make electrons heavier are left out."], "structure": {"cell": {"a": 2.952, "c": 17.971}, "sites": [["V", "2a", 0, 0, 0], ["V", "4f", "1/3", "2/3", 0.1238], ["Au", "2b", 0, 0, 0.25], ["C", "4f", "1/3", "2/3", 0.5691]], "relaxed_in": "r²SCAN", "starting_structure": "a calculated one from the Open Quantum Materials Database"}, "values": {"plasma_frequency_eV": 3.74, "rms_fermi_velocity_1e5_m_per_s": 2.78, "resistivity_times_mean_free_path_1e-16_ohm_m2": 10.5, "lowest_plasma_frequency_eV": 3.68, "highest_plasma_frequency_eV": 3.77, "resistivity_times_mean_free_path_along_best_axis_1e-16_ohm_m2": 10.4, "resistivity_times_mean_free_path_along_worst_axis_1e-16_ohm_m2": 10.7}, "ground_state": {"method": "r²SCAN", "program": "dft", "energy_above_hull_meV_per_atom": 48, "magnetic_order": "none"}, "notes_on_the_results": {"notes": ["The plasma frequency is 3.77 eV in the ab plane and 3.68 along c, with a root mean square of 3.74. On their own k-mesh, these sums have 0.78 states per eV and atom at the Fermi level.", "The resistivity times λ is 10.4 × 10⁻¹⁶ Ω m² in the ab plane and 10.7 along c, with a harmonic mean of 10.5."]}, "run_times": {"this_property": ["r²SCAN single point with band energies (12 atoms, 507 k-points, bands at 60 k-points): 15 s on 4 vCPUs (AMD EPYC).", "r²SCAN single point with band energies, 4 runs (12 atoms, 507 k-points): from 9 s (bands at 156 k-points) to 18 s (bands at 320 k-points) on 16 vCPUs (AMD EPYC), summing to 54 s.", "BoltzTraP2, band interpolation and Boltzmann transport, 3 runs (12 atoms, 12 bands): from 5 s (60 irreducible k-points) to 7 s (384 irreducible k-points) on 4 vCPUs (AMD EPYC), summing to 18 s.", "Together these used 17 vCPU-minutes."]}}